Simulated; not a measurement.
{"formula": "Zn2In2O5", "space_group": "R3m", "property": "dielectric response", "method": {"name": "r²SCAN perturbation theory, at 0 K", "program": "dft", "known_error": "In our tests against measurements, in r²SCAN, electronic permittivities of main-group and closed-shell compounds were typically 4% too high (65 crystals), and static ones under 20 were 4% off (85, mostly measured at room temperature)."}, "notes": ["In our tests on crystals that have gaps under 1.5 eV and no Pb or Bi, the electronic permittivity was up to 40% off.", "The indices and the reflectance, at normal incidence, hold well below the gap and above the vibrations, and the polarisability is by Clausius and Mossotti's relation. A single permittivity is a mean over directions, and the single index and the reflectance follow from the mean electronic permittivity. The principal indices are listed lowest first, and the birefringence is their spread.", "Tensors have x along a and y in the plane of a and b, and a Born tensor is that of the atom at its site's listed position, with a row for each direction of the field. An element's sites are numbered in the structure's order.", "The listed frequencies are harmonic, at Γ and transverse, with each degenerate set given once. Stability away from Γ wasn't calculated.", "The static permittivity is for a cell that keeps its shape, so it leaves out any part from a piezoelectric strain.", "The remaining notes are on the crystal's structure and ground state.", "The gap of an oxide of Zn, Cd, In or tetravalent Sn in r²SCAN is often half the real one."], "caution": "Some of these results are doubtful; see the notes after them.", "values": {"static_permittivity": 14.0, "electronic_permittivity": 4.44, "ionic_permittivity": 9.55, "refractive_index": 2.11, "principal_refractive_indices": [2.088, 2.117, 2.117], "birefringence": 0.029, "reflectance_below_the_gap": 0.127, "electronic_polarisability_Å3_per_formula_unit": 14.8, "static_permittivity_tensor": [[11.2, 0, 0], [0, 11.2, 0], [0, 0, 19.5]], "electronic_permittivity_tensor": [[4.48, 0, 0], [0, 4.48, 0], [0, 0, 4.36]], "born_charges_e": [{"site": "Zn1", "mean": 2.21, "tensor": [[2.12, 0, 0], [0, 2.12, 0], [0, 0, 2.39]]}, {"site": "Zn2", "mean": 2.21, "tensor": [[2.12, 0, 0], [0, 2.12, 0], [0, 0, 2.37]]}, {"site": "In1", "mean": 3.02, "tensor": [[2.91, 0, 0], [0, 2.91, 0], [0, 0, 3.24]]}, {"site": "In2", "mean": 3.24, "tensor": [[3.6, 0, 0], [0, 3.6, 0], [0, 0, 2.5]]}, {"site": "O1", "mean": -2.12, "tensor": [[-2.3, 0, 0], [0, -2.3, 0], [0, 0, -1.78]]}, {"site": "O2", "mean": -2.14, "tensor": [[-2.09, 0, 0], [0, -2.09, 0], [0, 0, -2.23]]}, {"site": "O3", "mean": -2.13, "tensor": [[-2.14, 0, 0], [0, -2.14, 0], [0, 0, -2.1]]}, {"site": "O4", "mean": -2.13, "tensor": [[-2.13, 0, 0], [0, -2.13, 0], [0, 0, -2.14]]}, {"site": "O5", "mean": -2.15, "tensor": [[-2.1, 0, 0], [0, -2.1, 0], [0, 0, -2.25]]}], "infrared_active_frequencies_cm-1": [61, 105, 112, 187, 206, 246, 305, 320, 336, 346, 433, 514, 576, 618, 693], "permittivity_that_each_adds": [0.07, 0.05, 2.74, 0.0, 1.47, 0.17, 3.3, 0.45, 0.36, 0.05, 0.64, 0.0, 0.04, 0.0, 0.21], "other_optical_frequencies_cm-1": [82], "highest_polar_longitudinal_frequency_cm-1": 728}, "measured": ["Measured on Zn2In2O5 (phase not stated): refractive index 2.4 (film, approximate value)."], "structure": {"cell": {"a": 3.433, "c": 34.108}, "sites": [["Zn", "3a", 0, 0, 0], ["Zn", "3a", 0, 0, 0.1592], ["In", "3a", 0, 0, 0.4132], ["In", "3a", 0, 0, 0.5793], ["O", "3a", 0, 0, 0.0805], ["O", "3a", 0, 0, 0.2165], ["O", "3a", 0, 0, 0.3495], ["O", "3a", 0, 0, 0.4772], ["O", "3a", 0, 0, 0.9429]], "relaxed_in": "r²SCAN", "starting_structure": "a calculated one from the Alexandria database"}, "ground_state": {"method": "r²SCAN", "program": "dft", "energy_above_hull_meV_per_atom": 94, "magnetic_order": "none"}, "notes_on_the_results": {"notes": ["The least direct gap is only 1.31 eV in r²SCAN, whose gaps are usually too narrow, so the electronic permittivity and the figures that follow from it may be too large. In our tests r²SCAN's ε∞ was 7% above measurement in GaAs, but 29% in Cu₂O, whose band edge has d states.", "Of the 9.55 that the ions add to the mean permittivity, 3.30 comes from the vibration at 305 cm⁻¹ (kinetic energy 83% O and 11% In), 2.74 from that at 112 cm⁻¹ (52% In and 42% O) and 1.47 from that at 206 cm⁻¹ (49% O and 41% In). The polar vibrations' mean frequency, weighted by what each adds and taken over inverse squares, is 175 cm⁻¹. That leaves out those under 105 cm⁻¹, which together add only 0.07.", "The lowest optical vibration's kinetic energy is 78% In and 15% O, and the highest one's 89% O and 11% In."]}, "run_times": {"this_property": ["r²SCAN DFPT Γ-point phonons, permittivity and Born charges with their ground state (9 atoms, 200 k-points, further k-points of its own for the field's response): 5.8 min on 4 vCPUs (Intel Xeon Platinum 8259CL)."]}}